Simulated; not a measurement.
{"formula": "ScHf3Pt2", "space_group": "Pmc2_1", "property": "plasma frequency and Fermi velocity", "method": {"name": "r²SCAN", "program": "The DFT code and BoltzTraP2 26.3.1", "known_error": "In our tests on 28 metals, its plasma frequencies missed the measured ones by 13% in the median and were mostly too high, most of all in the magnets Fe and FeSn, at 1.7 and 2.6 times the measured."}, "notes": ["BoltzTraP2 interpolated the bands from 156 irreducible k-points. The sums over the Fermi surface are at 300 K, without spin–orbit coupling. The plasma frequency is Drude's, unscreened. All electrons are taken to have one mean free path λ, which isn't calculated. Correlations that make electrons heavier are left out."], "structure": {"cell": {"a": 4.569, "b": 8.095, "c": 6.563}, "sites": [["Sc", "2a", 0, 0.0678, 0], ["Hf", "2a", 0, 0.3315, 0.355], ["Hf", "2b", 0.5, 0.1656, 0.6702], ["Hf", "2b", 0.5, 0.4285, 0.021], ["Pt", "2a", 0, 0.3421, 0.7594], ["Pt", "2b", 0.5, 0.161, 0.2657]], "relaxed_in": "r²SCAN", "starting_structure": "a calculated one from the Alexandria database"}, "values": {"plasma_frequency_eV": 2.61, "rms_fermi_velocity_1e5_m_per_s": 3.32, "resistivity_times_mean_free_path_1e-16_ohm_m2": 26.3, "lowest_plasma_frequency_eV": 2.08, "highest_plasma_frequency_eV": 3.32, "resistivity_times_mean_free_path_along_best_axis_1e-16_ohm_m2": 15.8, "resistivity_times_mean_free_path_along_worst_axis_1e-16_ohm_m2": 39.9}, "ground_state": {"method": "r²SCAN", "program": "dft", "energy_above_hull_meV_per_atom": 0, "magnetic_order": "none"}, "notes_on_the_results": {"notes": ["The plasma frequency is 3.32 eV along c, 2.27 along a and 2.08 along b, with a root mean square of 2.61. On their own k-mesh, these sums have 0.48 states per eV and atom at the Fermi level.", "The resistivity times λ is 15.8 × 10⁻¹⁶ Ω m² along c, 38.8 along b and 39.9 along a, with a harmonic mean of 26.3."]}, "run_times": {"this_property": ["r²SCAN single point with band energies, 3 runs (12 atoms, 200 k-points): from 15 s (bands at 60 k-points) to 2.5 min (bands at 320 k-points) on 16 vCPUs, summing to 3.1 min.", "BoltzTraP2, band interpolation and Boltzmann transport, 2 runs (12 atoms, 8 bands): 3 s (156 irreducible k-points) and 4 s (60 irreducible k-points) on 4 vCPUs (Intel Xeon).", "Together these used 51 vCPU-minutes."]}}